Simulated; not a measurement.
{"formula": "Tc2O5", "space_group": "C2/c", "property": "magnetic ground state among collinear orders", "method": {"name": "r²SCAN", "program": "dft", "known_error": "On oxides and halides that come out as metals without a U in our tests, it told rightly whether a magnet has a net moment or is an antiferromagnet in 25 of 44, and gave moments to 32 of 38 that have no magnetic order. Its competing phases and elements may have used any of our builds. Put on one zero, their energies agreed within 0.13 meV per atom in nine of ten, but about one magnetic run in fifty ended in another state."}, "notes": ["The moments are spins alone, and a site's is that within a sphere whose radius is about 0.4 of its atom's shortest bond. That holds only a third to three quarters of a 4d or 5d ion's spin.", "Without a U, r²SCAN can turn an insulating oxide or halide with moments into a metal.", "r²SCAN can give a metal moments that are too large, or that the real one lacks, and can choose the wrong order."], "caution": "Some of these results are doubtful; see the notes after them.", "values": {"magnetic_order": "antiferromagnetic", "kind_of_order_is_decided_in_this_method": true, "net_moment_μB_per_formula_unit": 0.0, "site_moments_μB": {"Tc": [0.53, -0.53]}, "list_of_orders": [{"order": "the ground state's order (spins opposed in all of the Tc–Tc pairs at 3.17 Å, none at 3.47 Å, all at 3.55 Å and none at 3.67 Å)", "energy_meV_per_magnetic_atom": -8.3}, {"order": "spins opposed in none of the Tc–Tc pairs at 3.17 Å, all at 3.47 Å, all at 3.55 Å and all at 3.67 Å (0.4 μB on Tc)", "energy_meV_per_magnetic_atom": -3.9}, {"order": "spins opposed in half of the Tc–Tc pairs at 3.17 Å, half at 3.47 Å, half at 3.55 Å and half at 3.67 Å (0.3 μB on Tc)", "energy_meV_per_magnetic_atom": -3.6}, {"order": "spins opposed in none of the Tc–Tc pairs at 3.17 Å, none at 3.47 Å, all at 3.55 Å and all at 3.67 Å", "energy_meV_per_magnetic_atom": -3.1}, {"order": "parallel spins (0.2 μB on Tc)", "energy_meV_per_magnetic_atom": 0}]}, "structure": {"cell": {"a": 12.425, "b": 4.73, "c": 5.36, "beta": 102.23}, "sites": [["Tc", "8f", 0.1416, 0.2462, 0.2842], ["O", "4e", 0, 0.3919, 0.25], ["O", "8f", 0.1085, 0.0536, 0.9824], ["O", "8f", 0.2029, 0.4269, 0.6347]], "relaxed_in": "r²SCAN", "starting_structure": "a calculated one from the Alexandria database"}, "ground_state": {"method": "r²SCAN", "program": "dft", "energy_above_hull_meV_per_atom": 18}, "notes_on_the_results": {"notes": ["By their coarse meshes of k-points, the list's energies can be several meV off.", "Spins are opposed in all of the Tc–Tc pairs at 3.16 Å and in none at 3.46 Å. The spins form alternating (001) layers, 2.6 Å apart. The pairs that O bridges at over 140° are Tc–O–Tc at 3.55 Å (148°), all opposed.", "This is the lowest state found from ten collinear starts. The list's distances and energies, per Tc, are from rougher runs with fewer k-points, on the structure relaxed from parallel spins. With the two compared states relaxed and with the full k-points, this state lies 10.6 meV per Tc below parallel spins. The list leaves out further states, from −0.7 up."]}}